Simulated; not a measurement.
{"formula": "Mg3ZnTe4", "space_group": "P-43m", "property": "point defect", "of": {"defect": "Te on Zn's site"}, "method": {"name": "r²SCAN+rVV10 supercell at one k-point, searched from several starting structures in PBEsol, corrected for its size, and set against HSE06's band edges", "program": "VASP 6.6.1, with our DFT code for the band edges and the permittivity, and pydefect 0.10.1 for the correction", "known_error": "This sort of defect wasn't checked systematically, but donors' levels deeper than 0.1 eV were 0.4 eV from measured ones on average, and anion vacancies' 0.6 eV; formation energies were 0.5 eV off for Schottky and Frenkel pairs, nearly all in halides, and a like calculation of neutral oxygen vacancies was 0.8 eV off."}, "notes": ["Charges from +4 to −2 were calculated, in a supercell of 48 atoms whose images lie 11.0 Å apart. There, at one k-point, VASP relaxed 27 defect structures with PBEsol, and then, with r²SCAN+rVV10, the best at each charge that the defect held. A relaxation stops, often at its first step in the second functional, once it is predicted to gain under 4 meV more in the first or 8 meV in the second, and that gain is counted. One that runs out of steps may have up to 50 meV left. The size correction (after Kumagai and Oba) uses a static permittivity of 8.0.", "The remaining notes are on the crystal's structure and ground state.", "The gap in r²SCAN+rVV10 is typically 20 to 30% too narrow, by our tests.", "With spin–orbit coupling a gap in r²SCAN+rVV10 is usually too narrow, so it needn't be nearer the real one than the gap without."], "caution": "Some of these results are doubtful; see the notes after them.", "values": {"host_band_gap_eV": 2.82, "stable_charges": [2, 1, 0, -1, -2], "transition_levels": [{"charges": "+2/+1", "above_valence_band_eV": 0.34, "below_conduction_band_eV": 2.48}, {"charges": "+1/0", "above_valence_band_eV": 0.75, "below_conduction_band_eV": 2.07}, {"charges": "0/-1", "above_valence_band_eV": 1.83, "below_conduction_band_eV": 1.0}, {"charges": "-1/-2", "above_valence_band_eV": 1.91, "below_conduction_band_eV": 0.91}], "formation_energy_with_fermi_level_at_valence_band_top_eV": {"+3": 1.22, "+2": 0.51, "+1": 0.85, "0": 1.6, "-1": 3.42, "-2": 5.34}, "formation_energy_with_fermi_level_in_mid_gap_eV": 1.6, "growth_for_these_energies": {"favours_the_defect": "most", "chemical_potentials_from_elements_at_0_K_eV": {"Te": -0.09, "Zn": -0.98}, "in_equilibrium_with": ["the phases into which the crystal would decompose, in its place", "solid MgTe from the Materials Project", "solid MgTe₂ from the Materials Project"]}, "opposite_growth": {"chemical_potentials_from_elements_at_0_K_eV": {"Te": -1.07, "Zn": 0.0}, "in_equilibrium_with": ["the phases into which the crystal would decompose, in its place", "elemental Zn", "solid MgTe from the Materials Project"], "adds_to_formation_energy_eV": 1.96}, "unpaired_electrons": {"+2": 0, "+1": 1, "0": 0, "-1": 1, "-2": 0}, "capture_of_a_carrier": {"charge_before": -1, "captures": "hole", "zero_phonon_line_eV": 1.83, "relaxation_energy_eV": 0.85, "mean_phonon_energy_meV": 13, "huang_rhys_factor": 66.0, "classical_barrier_to_nonradiative_capture_eV": 0.28, "emission_peak_if_radiative_eV": 0.98, "emission_width_at_300_K_eV": 0.5}}, "structure": {"cell": {"a": 6.351}, "sites": [["Mg", "3c", 0, 0.5, 0.5], ["Zn", "1a", 0, 0, 0], ["Te", "4e", 0.242, 0.242, 0.242]], "relaxed_in": "r²SCAN+rVV10", "starting_structure": "a calculated one from the Alexandria database"}, "ground_state": {"method": "r²SCAN+rVV10", "program": "our DFT code", "energy_above_hull_meV_per_atom": 15, "magnetic_order": "none"}, "notes_on_the_results": {"notes": ["Aligned by the mean electrostatic potential, HSE06's valence-band top lies 0.27 eV below r²SCAN+rVV10's, and its conduction-band bottom 0.15 eV above r²SCAN+rVV10's, whose gap is 2.40 eV with the supercell's settings. These values leave out spin–orbit coupling, which narrows the ground state's gap by 0.26 eV. Unless it is said below, a deep level stays put while those edges move, so its depth changes by that edge's shift.", "At a charge of +2, it has 4 Te at 2.96 Å, where Zn had 4 Te at 2.66 Å. At a charge of +1, with one unpaired electron and 87% of the atoms' spin on two Te, it has 4 Te at 2.94 to 3.38 Å, where Zn had 4 Te at 2.66 Å, and lies 0.6 Å off the site. At a charge of 0, it has 3 Te at 2.94 to 2.98 Å, where Zn had 4 Te at 2.66 Å, and lies 1.1 Å off the site. At a charge of −1, with one unpaired electron and 59% of the atoms' spin on one Te, it has 3 Te at 2.86 to 3.37 Å and 1 Mg at 3.05 Å, where Zn had 4 Te at 2.66 Å, and lies 1.4 Å off the site, and one Te atom has moved 1.1 Å away from the defect's site. At a charge of −2, it has 2 Te at 2.84 to 3.15 Å and 2 Mg at 2.86 to 2.90 Å, where Zn had 4 Te at 2.66 Å, and lies 1.8 Å off the site, and one Te atom has moved 1.5 Å away from the defect's site.", "These energies put the crystal 15 meV per atom above its competing phases, which is within the functional's error, so the chemical potentials are those at which those phases coexist.", "At a charge of −1 the defect can capture a hole from the valence-band top, which frees 1.83 eV. The atoms then move, by 13.2 amu^½ Å in mass-weighted distance, and give 0.85 eV to phonons, so the emission peaks at 0.98 eV. Of that relaxation, 0.08 eV is the correction for the cell's size, mostly for the ions' polarisation beyond it. The motion and its forces are only those within the cell. By the forces that set off that motion, the phonons' mean energy is 13 meV, and so the Huang–Rhys factor is 66. That makes the band 0.24 eV wide at half its height in the cold, and 0.50 eV at 300 K. The two states' parabolas cross 0.28 eV up, which is the classical barrier to capture without light. Any error in HSE06's gap passes into these energies. Stiff modes rule the phonons' mean energy, so the Huang–Rhys factor is a lower bound. In our tests in GaN, this method's emission peaks were 0.15 to 0.9 eV too low.", "With the Fermi level at the valence-band top, the formation energy is 2.69 eV at a charge of +4. By these runs that charge is never stable, and in a larger cell the defect may not keep it.", "With the Fermi level less than 0.15 eV below the conduction-band bottom its energy is below zero, so it would form until it had pushed the Fermi level back.", "The size correction reaches 2.2 eV, so the energy at a charge of +3 is less sure. The charge −1 is stable by only 0.04 eV, which is within this method's error, so it may not be stable at all. Only the nearest neighbours are listed, so longer bonds may be left out. HSE06 often makes so wide a gap too narrow, by a few tenths of an eV or, in the widest, by over 2 eV, so levels may lie further from one edge or both than is given, and one just inside the true gap may be missed. The edges' error also passes into the formation energies of charged states, and of those with a shallow or localised carrier."]}, "run_times": {"this_property": ["Our DFT code, r²SCAN single point, 2 runs (8 atoms): 4 s (32 k-points) and 30 s (256 k-points) on 4 vCPUs (Intel Xeon).", "Our DFT code, r²SCAN single point with band energies, 3 runs (8 atoms): from 7 s (32 k-points, bands at 4 k-points) to 11 s (32 k-points, bands at 19 k-points) on 4 vCPUs (Intel Xeon), summing to 25 s.", "Our DFT code, HSE06 single point (8 atoms, 32 k-points): 23 s on 16 vCPUs (Intel Xeon).", "Our DFT code, r²SCAN DFPT Γ-point phonons, permittivity and Born charges with their ground state (8 atoms, 54 k-points, 96-point k-mesh for the field's response in a reduced basis): 14 min on 4 vCPUs (Intel Xeon).", "pydefect, finite-size charge corrections, 28 runs: 2 to 3 s each on 4 vCPUs (Intel Xeon), summing to 61 s.", "Its runs, timed or not, include those on the perfect crystal, and any on an element, but not those behind its hull of competing phases."]}}